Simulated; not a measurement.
{"material": "amorphous Zr₀.₆Hf₀.₄O₂ on SiGe", "family": "amorphous insulators on silicon, germanium and other cubic channels", "design": {"channel": "SiGe", "host": "Zr", "guest": "Hf", "share": 0.4, "nitrogen": 0}, "what": "one periodic stack of amorphous Zr₀.₆Hf₀.₄O₂ and SiGe(001), with two interfaces", "formula": "Hf16Zr24Ge44O96Si44", "method": "A stack is periodic, with two abrupt interfaces on SiGe(001), and has no native oxide, interlayer, hydrogen or fixed charge. The insulator has just enough extra anions to take the electrons of the faces' cut bonds. The channel is an unstrained, ordered cell of eight atoms, and not a random alloy. The insulator was melted and quenched between the faces by the learned potential PET-MAD, with every mass set to 25 u, under restraints that keep the channel whole, its back bonds free of anions, the anions apart and the film unpolarised. Then r²SCAN relaxed it for up to about eight steps at one k-point, with the channel's inner planes held, and lined up the two sides by the potentials at their atoms. The insulator's edges are medians over 6 cells of the glass alone, which PET-MAD quenched and r²SCAN relaxed. They are from PBE0 with 1/ε∞ of exact exchange, in one snapshot of PET-MAD's zero-point and 300 K vibrations. The channel's edges are HSE06's at r²SCAN's lattice, with the valence edge raised as spin–orbit coupling raises r²SCAN's. The code is our DFT code, but for the channel's lattice and spin–orbit shift and the glass's ε∞, which are VASP's.", "check_against_measurements": {"summary": "This method failed its check, against internal photoemission from one group on 12 channels and photoemission from seven groups on silicon. Between channels, a change in the insulator's conduction edge over the channel's valence edge was 0.68 eV off (root mean square), where 0.5 was allowed and predicting no change gives 0.70. A change of insulator was 0.69 eV off for electrons, against 0.64, and 0.87 for holes, against 0.92. Without silica, both were about twice as far off as predicting no change. Against internal photoemission, the conduction edges of insulators other than silica lay 0.5 eV too low on silicon, on average, and 0.5 eV too high on germanium. Barriers for holes were 0.7 eV too high on average, and Al₂O₃'s and HfO₂'s on silicon 0.9 to 2.3 eV too high. Nine of the alloy channels weren't compared, SiGe among them. The channel's gap, which the barrier for electrons subtracts, is unchecked, as are the density, the permittivity and the bonds.", "properties": {}}, "caveats": ["The potential feels no long-range field, and it sets where the ions near the interface end up, and so the interface's dipole. Melting eight pairs again in r²SCAN moved their mean barriers by up to 0.7 eV, and the standard errors leave that out.", "A stack has a gap if r²SCAN gives it over 0.3 eV at its one k-point. The others are averaged in, and the mean is unsound if they are the majority.", "By our own rule, a cell is partly crystallised if its cations' strongest Bragg peak is over half a perfect crystal's. Glassy ones have 0.15 to 0.4 of it, and some lie between.", "The hybrid's gaps of these glasses can miss those of real films by about 2 eV either way. Silica's is 9.9 eV against a measured 8.9 (Afanas'ev and Stesmans, 2000)."], "this_stack": {"electron_barrier_ev": 1.576, "hole_barrier_ev": 3.177, "r2scan_gap_at_one_k_point_ev": 0.093}, "mean_of_all_stacks": {"electron_barrier_ev": 1.736, "hole_barrier_ev": 3.017, "percent_with_a_gap": 70.0}, "partly_crystallised": false, "strongest_bragg_peak_of_the_cations": 0.36, "mean_atom_of_the_channel_faces": {"bonds_to_insulator_anions": 2.0, "bonds_to_insulator_cations": 0.0, "bonds_along_the_face": 0.0, "share_with_under_four_bonds": 0.062}, "largest_force_left_ev_angstrom": 0.52, "quench_ps": 14.1, "structure_from_learned_potential": {"lattice_angstrom": [[11.106, 0.0, 0.0], [0.0, 11.106, 0.0], [0.0, 0.0, 31.798]], "sites_fractional": [["Si", 0.9858, 0.9663, 0.4329], ["Ge", 0.2729, 0.2627, 0.4355], ["Si", 0.009, 0.5057, 0.4407], ["Ge", 0.2213, 0.7257, 0.438], ["Si", 0.531, 0.0072, 0.4279], ["Ge", 0.7255, 0.2291, 0.4332], ["Si", 0.4879, 0.4728, 0.444], ["Ge", 0.7607, 0.7532, 0.4456], ["Si", 0.1195, 0.373, 0.3952], ["Ge", 0.3826, 0.12, 0.3908], ["Si", 0.1194, 0.8638, 0.3885], ["Ge", 0.3866, 0.6214, 0.3988], ["Si", 0.6149, 0.3755, 0.3925], ["Ge", 0.8811, 0.1197, 0.3937], ["Si", 0.6411, 0.8655, 0.3902], ["Ge", 0.8737, 0.6193, 0.3956], ["Si", 0.0041, 0.248, 0.3506], ["Ge", 0.2459, 0.9985, 0.3495], ["Si", 0.9957, 0.7403, 0.3483], ["Ge", 0.2488, 0.5019, 0.3522], ["Si", 0.501, 0.2494, 0.3481], ["Ge", 0.7511, 0.0019, 0.3479], ["Si", 0.5037, 0.7479, 0.351], ["Ge", 0.7453, 0.4996, 0.3507], ["Si", 0.1223, 0.125, 0.3056], ["Ge", 0.3778, 0.375, 0.3056], ["Si", 0.1223, 0.625, 0.3056], ["Ge", 0.3778, 0.875, 0.3056], ["Si", 0.6223, 0.125, 0.3056], ["Ge", 0.8778, 0.375, 0.3056], ["Si", 0.6223, 0.625, 0.3056], ["Ge", 0.8778, 0.875, 0.3056], ["Si", 0.0027, 0.0, 0.262], ["Ge", 0.2472, 0.25, 0.262], ["Si", 0.0027, 0.5, 0.262], ["Ge", 0.2472, 0.75, 0.262], ["Si", 0.5027, 0.0, 0.262], ["Ge", 0.7472, 0.25, 0.262], ["Si", 0.5027, 0.5, 0.262], ["Ge", 0.7472, 0.75, 0.262], ["Si", 0.1223, 0.375, 0.2183], ["Ge", 0.3778, 0.125, 0.2183], ["Si", 0.1223, 0.875, 0.2183], ["Ge", 0.3778, 0.625, 0.2183], ["Si", 0.6223, 0.375, 0.2183], ["Ge", 0.8778, 0.125, 0.2183], ["Si", 0.6223, 0.875, 0.2183], ["Ge", 0.8778, 0.625, 0.2183], ["Si", 0.0027, 0.25, 0.1746], ["Ge", 0.2472, 0.0, 0.1746], ["Si", 0.0027, 0.75, 0.1746], ["Ge", 0.2472, 0.5, 0.1746], ["Si", 0.5027, 0.25, 0.1746], ["Ge", 0.7472, 0.0, 0.1746], ["Si", 0.5027, 0.75, 0.1746], ["Ge", 0.7472, 0.5, 0.1746], ["Si", 0.1223, 0.125, 0.131], ["Ge", 0.3778, 0.375, 0.131], ["Si", 0.1223, 0.625, 0.131], ["Ge", 0.3778, 0.875, 0.131], ["Si", 0.6223, 0.125, 0.131], ["Ge", 0.8778, 0.375, 0.131], ["Si", 0.6223, 0.625, 0.131], ["Ge", 0.8778, 0.875, 0.131], ["Si", 0.0001, 0.0067, 0.0867], ["Ge", 0.2449, 0.2525, 0.0862], ["Si", 0.0037, 0.5036, 0.0834], ["Ge", 0.2447, 0.7501, 0.0861], ["Si", 0.5045, 0.9979, 0.0847], ["Ge", 0.7496, 0.2477, 0.0859], ["Si", 0.5018, 0.5031, 0.0894], ["Ge", 0.7524, 0.7459, 0.0844], ["Si", 0.131, 0.3849, 0.039], ["Ge", 0.3821, 0.1324, 0.0431], ["Si", 0.1171, 0.882, 0.0433], ["Ge", 0.4041, 0.6489, 0.0463], ["Si", 0.6198, 0.3771, 0.0465], ["Ge", 0.8965, 0.1449, 0.0394], ["Si", 0.6224, 0.8662, 0.0396], ["Ge", 0.8907, 0.6334, 0.035], ["Si", 0.0389, 0.2507, 0.9886], ["Ge", 0.2297, 0.0269, 0.0016], ["Si", 0.0014, 0.787, 0.9889], ["Ge", 0.2945, 0.5012, 0.0035], ["Si", 0.4824, 0.2806, 0.0013], ["Ge", 0.782, 0.9855, 0.0044], ["Si", 0.5672, 0.7431, 0.9796], ["Ge", 0.7275, 0.5124, 0.0006], ["Zr", 0.0197, 0.7279, 0.8742], ["Zr", 0.7616, 0.4471, 0.624], ["O", 0.2149, 0.3167, 0.8808], ["O", 0.1477, 0.8291, 0.5631], ["O", 0.093, 0.525, 0.6336], ["O", 0.2651, 0.958, 0.9529], ["Zr", 0.5163, 0.7787, 0.7442], ["Zr", 0.9282, 0.4731, 0.791], ["O", 0.3824, 0.6335, 0.7086], ["Hf", 0.0903, 0.2507, 0.7516], ["Hf", 0.7776, 0.8753, 0.9135], ["O", 0.7146, 0.2446, 0.882], ["Zr", 0.0337, 0.7561, 0.7676], ["Hf", 0.8433, 0.3686, 0.5276], ["O", 0.9568, 0.1577, 0.7222], ["O", 0.3832, 0.6049, 0.8632], ["O", 0.1505, 0.8901, 0.739], ["O", 0.3792, 0.0395, 0.5486], ["O", 0.979, 0.0682, 0.6427], ["Zr", 0.2554, 0.5038, 0.895], ["O", 0.7201, 0.8185, 0.6285], ["O", 0.3921, 0.5497, 0.568], ["Zr", 0.2838, 0.0187, 0.7625], ["Zr", 0.5685, 0.5497, 0.5514], ["Hf", 0.516, 0.5153, 0.6799], ["O", 0.617, 0.6582, 0.7051], ["O", 0.3784, 0.8735, 0.7926], ["O", 0.1499, 0.9084, 0.6578], ["Hf", 0.5021, 0.4923, 0.832], ["O", 0.6705, 0.9336, 0.5436], ["Zr", 0.5392, 0.2329, 0.7338], ["Zr", 0.3075, 0.2961, 0.6815], ["O", 0.7557, 0.4626, 0.9481], ["O", 0.6546, 0.7789, 0.9414], ["O", 0.1706, 0.5786, 0.5576], ["O", 0.9369, 0.7084, 0.5298], ["O", 0.3383, 0.09, 0.8203], ["O", 0.596, 0.604, 0.9908], ["O", 0.6045, 0.868, 0.7969], ["Hf", 0.0412, 0.8447, 0.5106], ["O", 0.2106, 0.1478, 0.7168], ["Zr", 0.0478, 0.9355, 0.6032], ["O", 0.0143, 0.1492, 0.867], ["O", 0.1249, 0.091, 0.5787], ["O", 0.688, 0.4087, 0.562], ["O", 0.5473, 0.5191, 0.4869], ["Zr", 0.3622, 0.2572, 0.8492], ["Hf", 0.6237, 0.1322, 0.9153], ["O", 0.4367, 0.1018, 0.7486], ["O", 0.3594, 0.3044, 0.5693], ["O", 0.1274, 0.323, 0.5634], ["O", 0.3781, 0.8602, 0.8759], ["Hf", 0.7232, 0.2434, 0.8203], ["O", 0.1983, 0.6454, 0.7863], ["O", 0.431, 0.7588, 0.9631], ["O", 0.743, 0.0288, 0.9505], ["Hf", 0.5011, 0.9304, 0.5274], ["O", 0.9498, 0.7722, 0.6124], ["O", 0.2376, 0.2014, 0.4838], ["O", 0.881, 0.3164, 0.649], ["O", 0.6478, 0.9657, 0.8808], ["O", 0.4738, 0.1314, 0.8802], ["O", 0.2004, 0.3933, 0.7264], ["O", 0.8522, 0.692, 0.9018], ["O", 0.9717, 0.3916, 0.7265], ["Zr", 0.4904, 0.9782, 0.8383], ["O", 0.3908, 0.8722, 0.7121], ["O", 0.7584, 0.2832, 0.4826], ["O", 0.1278, 0.6672, 0.7074], ["O", 0.9296, 0.6132, 0.745], ["Hf", 0.0299, 0.3196, 0.8809], ["O", 0.9274, 0.8973, 0.8757], ["O", 0.9023, 0.8952, 0.7821], ["O", 0.6603, 0.5458, 0.853], ["Hf", 0.024, 0.229, 0.6059], ["O", 0.4463, 0.4034, 0.7273], ["O", 0.2638, 0.5677, 0.9523], ["O", 0.4513, 0.6324, 0.7878], ["O", 0.6755, 0.8744, 0.7213], ["O", 0.3836, 0.376, 0.9831], ["Hf", 0.7696, 0.7572, 0.6811], ["O", 0.6182, 0.096, 0.8066], ["Zr", 0.031, 0.9923, 0.6996], ["Zr", 0.2991, 0.7128, 0.563], ["Hf", 0.2609, 0.7762, 0.6828], ["Hf", 0.82, 0.2864, 0.7097], ["O", 0.064, 0.997, 0.4738], ["Zr", 0.2893, 0.7989, 0.9305], ["Zr", 0.7909, 0.5244, 0.8927], ["O", 0.5585, 0.3246, 0.8053], ["O", 0.4708, 0.9354, 0.4662], ["Zr", 0.2527, 0.4322, 0.5932], ["O", 0.082, 0.7655, 0.9466], ["O", 0.2003, 0.7004, 0.8822], ["O", 0.9331, 0.9361, 0.5516], ["O", 0.8841, 0.8726, 0.9741], ["O", 0.9513, 0.4498, 0.4825], ["O", 0.6732, 0.3853, 0.6864], ["O", 0.4567, 0.7644, 0.5394], ["Zr", 0.3062, 0.5204, 0.7558], ["O", 0.3632, 0.4471, 0.6492], ["O", 0.1079, 0.8422, 0.825], ["Zr", 0.732, 0.9808, 0.7713], ["O", 0.9625, 0.6417, 0.8219], ["O", 0.1134, 0.606, 0.4467], ["O", 0.6216, 0.1103, 0.4456], ["O", 0.1153, 0.0948, 0.7871], ["O", 0.0728, 0.5085, 0.8868], ["O", 0.6003, 0.5355, 0.6237], ["Zr", 0.2604, 0.1782, 0.5449], ["Zr", 0.3054, 0.7408, 0.8287], ["O", 0.4374, 0.394, 0.8813], ["O", 0.8978, 0.2389, 0.5619], ["O", 0.8457, 0.1083, 0.8059], ["O", 0.2138, 0.7787, 0.4902], ["O", 0.7074, 0.1505, 0.7295], ["O", 0.791, 0.3577, 0.7729], ["O", 0.3807, 0.3767, 0.4507], ["O", 0.1767, 0.2879, 0.6398], ["O", 0.3059, 0.7349, 0.625], ["O", 0.8497, 0.5835, 0.6617], ["O", 0.0587, 0.3552, 0.8041], ["O", 0.4653, 0.2166, 0.6777], ["O", 0.3352, 0.407, 0.8059], ["O", 0.9985, 0.3048, 0.9435], ["Hf", 0.0121, 0.5388, 0.6887], ["O", 0.8733, 0.4025, 0.8526], ["Zr", 0.7852, 0.817, 0.5685], ["O", 0.8928, 0.4874, 0.5792], ["Zr", 0.0101, 0.6221, 0.5827], ["O", 0.1294, 0.1388, 0.9804], ["O", 0.9012, 0.8557, 0.4526], ["Hf", 0.9926, 0.0134, 0.8279], ["O", 0.9209, 0.8525, 0.7007], ["O", 0.6947, 0.6698, 0.5517], ["O", 0.5536, 0.2129, 0.9642]]}, "structure_after_r2scan": {"lattice_angstrom": [[11.106, 0.0, 0.0], [0.0, 11.106, 0.0], [0.0, 0.0, 31.798]], "sites_fractional": [["Si", 0.985, 0.973, 0.4367], ["Ge", 0.2657, 0.2708, 0.4342], ["Si", 0.0007, 0.5126, 0.4414], ["Ge", 0.2123, 0.7319, 0.4426], ["Si", 0.5317, 0.0102, 0.4302], ["Ge", 0.7313, 0.2252, 0.4389], ["Si", 0.4784, 0.4762, 0.4438], ["Ge", 0.7564, 0.7582, 0.4504], ["Si", 0.1139, 0.3795, 0.3939], ["Ge", 0.3813, 0.1232, 0.3918], ["Si", 0.1178, 0.8703, 0.3918], ["Ge", 0.3798, 0.6292, 0.4005], ["Si", 0.618, 0.3747, 0.3969], ["Ge", 0.8796, 0.1212, 0.3953], ["Si", 0.6415, 0.8656, 0.391], ["Ge", 0.8659, 0.6289, 0.3952], ["Si", 0.0017, 0.2479, 0.3508], ["Ge", 0.2462, 0.9987, 0.3502], ["Si", 0.9979, 0.7433, 0.35], ["Ge", 0.2484, 0.5049, 0.3527], ["Si", 0.5037, 0.2518, 0.3499], ["Ge", 0.7503, 0.002, 0.3489], ["Si", 0.5028, 0.7497, 0.3517], ["Ge", 0.7442, 0.498, 0.3515], ["Si", 0.1223, 0.125, 0.3056], ["Ge", 0.3778, 0.375, 0.3056], ["Si", 0.1223, 0.625, 0.3056], ["Ge", 0.3778, 0.875, 0.3056], ["Si", 0.6223, 0.125, 0.3056], ["Ge", 0.8778, 0.375, 0.3056], ["Si", 0.6223, 0.625, 0.3056], ["Ge", 0.8778, 0.875, 0.3056], ["Si", 0.0027, 0.0, 0.262], ["Ge", 0.2472, 0.25, 0.262], ["Si", 0.0027, 0.5, 0.262], ["Ge", 0.2472, 0.75, 0.262], ["Si", 0.5027, 0.0, 0.262], ["Ge", 0.7472, 0.25, 0.262], ["Si", 0.5027, 0.5, 0.262], ["Ge", 0.7472, 0.75, 0.262], ["Si", 0.1223, 0.375, 0.2183], ["Ge", 0.3778, 0.125, 0.2183], ["Si", 0.1223, 0.875, 0.2183], ["Ge", 0.3778, 0.625, 0.2183], ["Si", 0.6223, 0.375, 0.2183], ["Ge", 0.8778, 0.125, 0.2183], ["Si", 0.6223, 0.875, 0.2183], ["Ge", 0.8778, 0.625, 0.2183], ["Si", 0.0027, 0.25, 0.1746], ["Ge", 0.2472, 0.0, 0.1746], ["Si", 0.0027, 0.75, 0.1746], ["Ge", 0.2472, 0.5, 0.1746], ["Si", 0.5027, 0.25, 0.1746], ["Ge", 0.7472, 0.0, 0.1746], ["Si", 0.5027, 0.75, 0.1746], ["Ge", 0.7472, 0.5, 0.1746], ["Si", 0.1223, 0.125, 0.131], ["Ge", 0.3778, 0.375, 0.131], ["Si", 0.1223, 0.625, 0.131], ["Ge", 0.3778, 0.875, 0.131], ["Si", 0.6223, 0.125, 0.131], ["Ge", 0.8778, 0.375, 0.131], ["Si", 0.6223, 0.625, 0.131], ["Ge", 0.8778, 0.875, 0.131], ["Si", 0.9986, 0.0081, 0.0874], ["Ge", 0.2454, 0.2519, 0.0865], ["Si", 0.0042, 0.5019, 0.084], ["Ge", 0.2444, 0.7495, 0.0873], ["Si", 0.5048, 0.9967, 0.0858], ["Ge", 0.7515, 0.2454, 0.0868], ["Si", 0.501, 0.5028, 0.0896], ["Ge", 0.7526, 0.7448, 0.0851], ["Si", 0.1316, 0.3844, 0.039], ["Ge", 0.3826, 0.1289, 0.0441], ["Si", 0.1164, 0.8806, 0.0458], ["Ge", 0.4009, 0.6481, 0.0462], ["Si", 0.6201, 0.3725, 0.0486], ["Ge", 0.8946, 0.1435, 0.0384], ["Si", 0.6218, 0.8651, 0.0409], ["Ge", 0.8898, 0.63, 0.036], ["Si", 0.0401, 0.2483, 0.9899], ["Ge", 0.2282, 0.0236, 0.0049], ["Si", 0.001, 0.7839, 0.9931], ["Ge", 0.2972, 0.4965, 0.0036], ["Si", 0.4861, 0.2752, 0.0033], ["Ge", 0.7824, 0.9797, 0.0064], ["Si", 0.5653, 0.7378, 0.9835], ["Ge", 0.7254, 0.5081, 0.004], ["Zr", 0.0129, 0.7147, 0.8747], ["Zr", 0.7579, 0.4214, 0.6212], ["O", 0.2169, 0.3135, 0.8784], ["O", 0.1127, 0.8149, 0.5701], ["O", 0.0786, 0.5358, 0.6339], ["O", 0.2676, 0.9534, 0.9568], ["Zr", 0.516, 0.7667, 0.7424], ["Zr", 0.9251, 0.4638, 0.7933], ["O", 0.3644, 0.6265, 0.7056], ["Hf", 0.0967, 0.2429, 0.7562], ["Hf", 0.7753, 0.8651, 0.9155], ["O", 0.722, 0.2242, 0.8851], ["Zr", 0.0199, 0.7449, 0.7631], ["Hf", 0.8531, 0.37, 0.531], ["O", 0.958, 0.1527, 0.7283], ["O", 0.3646, 0.6071, 0.8541], ["O", 0.1497, 0.8791, 0.7391], ["O", 0.3419, 0.0464, 0.5445], ["O", 0.9594, 0.0696, 0.6491], ["Zr", 0.254, 0.5025, 0.8932], ["O", 0.6917, 0.8329, 0.6305], ["O", 0.3717, 0.5498, 0.5685], ["Zr", 0.2961, 0.0153, 0.7582], ["Zr", 0.554, 0.5467, 0.5513], ["Hf", 0.4871, 0.5188, 0.6729], ["O", 0.6018, 0.6545, 0.6969], ["O", 0.374, 0.8702, 0.7937], ["O", 0.1356, 0.908, 0.6584], ["Hf", 0.5028, 0.4986, 0.8342], ["O", 0.6401, 0.9452, 0.548], ["Zr", 0.5463, 0.2189, 0.7081], ["Zr", 0.2931, 0.2841, 0.6778], ["O", 0.7541, 0.4549, 0.9519], ["O", 0.6621, 0.7685, 0.9471], ["O", 0.1456, 0.5786, 0.557], ["O", 0.9094, 0.7171, 0.5337], ["O", 0.353, 0.094, 0.8154], ["O", 0.5926, 0.5978, 0.995], ["O", 0.5986, 0.8606, 0.7964], ["Hf", 0.0191, 0.8485, 0.514], ["O", 0.198, 0.1325, 0.7139], ["Zr", 0.0205, 0.9377, 0.6078], ["O", 0.0162, 0.138, 0.8682], ["O", 0.092, 0.0932, 0.5812], ["O", 0.688, 0.42, 0.5517], ["O", 0.5324, 0.527, 0.487], ["Zr", 0.3793, 0.2565, 0.8493], ["Hf", 0.6217, 0.1194, 0.9174], ["O", 0.4336, 0.115, 0.7388], ["O", 0.3084, 0.3026, 0.5654], ["O", 0.0622, 0.3257, 0.5628], ["O", 0.3663, 0.8599, 0.8767], ["Hf", 0.7175, 0.2329, 0.8233], ["O", 0.2027, 0.6382, 0.7829], ["O", 0.4345, 0.7564, 0.962], ["O", 0.741, 0.018, 0.9523], ["Hf", 0.4742, 0.9396, 0.5282], ["O", 0.9128, 0.7803, 0.619], ["O", 0.2033, 0.215, 0.4801], ["O", 0.9117, 0.3479, 0.6604], ["O", 0.6416, 0.9516, 0.8834], ["O", 0.4716, 0.124, 0.8824], ["O", 0.2135, 0.3718, 0.7297], ["O", 0.8533, 0.6799, 0.9051], ["O", 0.9792, 0.3859, 0.7344], ["Zr", 0.4885, 0.9702, 0.8391], ["O", 0.3825, 0.865, 0.714], ["O", 0.7911, 0.2576, 0.489], ["O", 0.1048, 0.6625, 0.7062], ["O", 0.9123, 0.6011, 0.7447], ["Hf", 0.0347, 0.3094, 0.8801], ["O", 0.925, 0.886, 0.8765], ["O", 0.9006, 0.889, 0.7824], ["O", 0.655, 0.5513, 0.8602], ["Hf", 0.9991, 0.2312, 0.6128], ["O", 0.4568, 0.388, 0.7162], ["O", 0.2685, 0.5613, 0.9516], ["O", 0.4749, 0.6063, 0.7798], ["O", 0.6747, 0.859, 0.7226], ["O", 0.3877, 0.3703, 0.9854], ["Hf", 0.7649, 0.7562, 0.6772], ["O", 0.616, 0.0868, 0.8084], ["Zr", 0.0301, 0.9893, 0.7044], ["Zr", 0.2777, 0.7123, 0.5636], ["Hf", 0.2432, 0.7708, 0.6846], ["Hf", 0.8265, 0.2756, 0.7154], ["O", 0.0535, 0.0046, 0.4802], ["Zr", 0.2862, 0.7957, 0.9328], ["Zr", 0.7898, 0.5124, 0.8961], ["O", 0.5555, 0.3211, 0.8231], ["O", 0.4625, 0.9378, 0.4667], ["Zr", 0.2197, 0.4354, 0.5917], ["O", 0.0838, 0.7588, 0.952], ["O", 0.1924, 0.6996, 0.8854], ["O", 0.9109, 0.9415, 0.5551], ["O", 0.8852, 0.8687, 0.9772], ["O", 0.9352, 0.4639, 0.4829], ["O", 0.6835, 0.3359, 0.6794], ["O", 0.4307, 0.7758, 0.5413], ["Zr", 0.3129, 0.5117, 0.757], ["O", 0.3357, 0.4433, 0.646], ["O", 0.1025, 0.8305, 0.8253], ["Zr", 0.7289, 0.9734, 0.7716], ["O", 0.9612, 0.6328, 0.8207], ["O", 0.1042, 0.6115, 0.4494], ["O", 0.6231, 0.1083, 0.4506], ["O", 0.1203, 0.0813, 0.788], ["O", 0.0668, 0.5037, 0.8868], ["O", 0.588, 0.5002, 0.6204], ["Zr", 0.2157, 0.174, 0.5403], ["Zr", 0.2769, 0.754, 0.8288], ["O", 0.4236, 0.4085, 0.8845], ["O", 0.8328, 0.2699, 0.5883], ["O", 0.8426, 0.0973, 0.8088], ["O", 0.1962, 0.7811, 0.4963], ["O", 0.7099, 0.1333, 0.728], ["O", 0.7825, 0.3469, 0.774], ["O", 0.3725, 0.3795, 0.4528], ["O", 0.1552, 0.2903, 0.6392], ["O", 0.2879, 0.7338, 0.6261], ["O", 0.8299, 0.5774, 0.6618], ["O", 0.0562, 0.3427, 0.809], ["O", 0.4445, 0.2022, 0.6594], ["O", 0.3455, 0.4002, 0.8049], ["O", 0.0018, 0.2991, 0.9441], ["Hf", 0.9863, 0.5227, 0.6873], ["O", 0.8661, 0.3921, 0.8535], ["Zr", 0.7553, 0.8269, 0.571], ["O", 0.8799, 0.5007, 0.5808], ["Zr", 0.9919, 0.638, 0.586], ["O", 0.1326, 0.1377, 0.9831], ["O", 0.9001, 0.8604, 0.456], ["Hf", 0.9909, 0.004, 0.8287], ["O", 0.9189, 0.845, 0.7043], ["O", 0.6643, 0.6788, 0.5573], ["O", 0.5567, 0.2037, 0.9668]]}, "definitions": "The barrier for holes is the channel's valence edge less the insulator's, and that for electrons is the insulator's conduction edge less the channel's. By our own rule, the glass's valence edge passes over one filled level for every 20 anions, which in oxides usually puts it 0.2 to 0.7 eV under the highest, and with nitrogen can put it further. Its conduction edge passes over up to as many empty levels that are spread over fewer than ten atoms.", "run_times": ["r²SCAN and HSE06 on the channel's crystal in our DFT code (8 atoms): 40 s on 16 vCPUs (AMD EPYC).", "melt, quench and vibrations of the glass with PET-MAD, 6 runs (99 atoms): 1,718 to 1,877 s each on 4 vCPUs (AMD EPYC).", "r²SCAN relaxation of the glass in our DFT code, 6 runs (99 atoms): 141 to 843 s each on 16 vCPUs (AMD EPYC, Intel Xeon).", "levels of the glass in our DFT code, once with HSE06 and twice with dielectric-dependent PBE0, 6 runs (99 atoms): 269 to 452 s each on 16 vCPUs (AMD EPYC).", "melt and quench of the insulator on the channel with PET-MAD, 10 runs (224 atoms): 960 to 1,468 s each on 16 vCPUs (AMD EPYC).", "r²SCAN relaxation of the stack in our DFT code, 10 runs (224 atoms): 193 to 533 s each on 16 vCPUs (AMD EPYC, Intel Xeon)."]}